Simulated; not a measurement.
{"formula": "YCu2F8", "space_group": "I422", "property": "band gap", "method": {"name": "HSE06, without phonons or spin–orbit coupling", "program": "The DFT code, with its own PAW data", "known_error": "In our tests on 44 magnetic insulators of 3d metals, HSE06 missed the measured gap, mostly an edge of absorption, by 0.7 eV on average, and was usually too wide."}, "notes": ["HSE06 can hold up moments and open a false gap in a compound of more than divalent copper that is really a metal.", "The remaining notes are on the crystal's structure and ground state.", "Without a U, r²SCAN can turn an insulating oxide or halide with moments into a metal.", "r²SCAN can give a metal moments that are too large, or that the real one lacks, and can choose the wrong order."], "caution": "The crystal's structure or ground state is in some doubt; see the notes after the results.", "structure": {"cell": {"a": 5.345, "c": 10.095}, "sites": [["Y", "2a", 0, 0, 0], ["Cu", "4d", 0, 0.5, 0.25], ["F", "16k", 0.1596, 0.3146, 0.8749]], "relaxed_in": "r²SCAN", "starting_structure": "a calculated one from the Alexandria database"}, "values": {"band_gap_eV": 0.18, "gap_type": null, "least_direct_gap_eV": null, "sizes_of_the_largest_moments_within_atomic_spheres_μB": {"Cu": 0.82}}, "ground_state": {"method": "r²SCAN", "program": "dft", "energy_above_hull_meV_per_atom": 93, "band_gap_eV": 0.0, "magnetic_order": "ferromagnetic", "kind_of_order_is_decided_in_this_method": false}, "notes_on_the_results": {"notes": ["By itself the majority spin has a gap of 0.18 eV, and the minority spin one of 1.06.", "The band edges were sought over the whole zone, but the least direct gap wasn't.", "HSE06's state is the lowest that the DFT code found in a search among other orbitals, spin states and valences, in the ground state's cell and magnetic order.", "It lies 1.8 meV per atom below the state that HSE06 reaches without a search, which has no gap.", "So the result hangs on a very small difference in energy.", "Atoms of Cu whose moments are alike in size in r²SCAN, at about 0.40 μB, have from 0.00 to 0.82 μB in it.", "Its electrons have less symmetry than the structure, which wasn't relaxed in that state.", "A distortion would probably widen the gap.", "The search can miss a lower state, and doesn't try orders of the charges or orbitals that need a larger cell.", "The gap is from a k-mesh of 125 points, and changes by under 1% on one of 343.", "The remaining notes are on the crystal's structure and ground state.", "The magnetic order is undecided, since the lowest states are too close to rank with confidence.", "The ground state's Fermi level lies about 0.3 eV above a gap of about 0.4 eV, with 1 electron between them for every 11 atoms, and about 0.2 eV below a gap of about 0.9 eV, with 1 hole between them for every 11 atoms."]}, "run_times": {"this_property": ["HSE06 single point (11 atoms, 5×5×5 k-mesh, spin-polarised): 43 s on 16 vCPUs (Intel Xeon).", "HSE06 search for a lower state of the electrons (11 atoms, 5×5×5 k-mesh, spin-polarised): 16 min on 16 vCPUs (Intel Xeon).", "HSE06 single point with a search for the band edges (11 atoms, 5×5×5 k-mesh, spin-polarised): 57 s on 16 vCPUs (Intel Xeon).", "HSE06 single point with a search for the band edges, on a denser k-mesh (11 atoms, 7×7×7 k-mesh, spin-polarised): 2.7 min on 16 vCPUs (Intel Xeon).", "Together these used 5.5 vCPU-hours."]}}